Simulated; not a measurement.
{"formula": "WSi2", "space_group": "I4/mmm", "property": "relaxed structure and ground state", "method": {"name": "r²SCAN0", "program": "dft", "in_general": "The crystal is relaxed with density functional theory in a plane-wave PAW code, using r²SCAN0, a hybrid of r²SCAN with a quarter of exact exchange, with spin. DFT starts from a learned potential's guess (PET-MAD or PET-OMat) where that lies near the starting structure, and from the starting structure too where the guess goes far. A few collinear magnetic orders are tried wherever a moment survives, and the relaxation keeps the starting symmetry unless such an order lowers it. All this is at 0 K, for perfectly ordered crystals, without zero-point energy, spin–orbit coupling, a Hubbard U or long-range dispersion forces. Here r²SCAN relaxes each crystal first and searches its magnetic orders. r²SCAN0 then relaxes it again on a coarser k-mesh, and its energy is corrected to the usual mesh by the change that r²SCAN shows between the two. In HSE06, where we tested it, that leaves an error of about 2 meV per atom in an insulator, and up to 20 in a metal. Where both functionals give a crystal no moments and a gap of over 0.15 eV, and r²SCAN shows that the coarser mesh displaces its structure, that is corrected in the same way."}, "notes": ["r²SCAN0 began from r²SCAN's result, and ran on a coarser k-mesh. Its energy is corrected to the usual mesh by the change that r²SCAN shows between the two, which in a metal leaves it uncertain by 5 to 20 meV per atom."], "structure": {"cell": {"a": 3.193, "c": 7.764}, "sites": [["W", "2a", 0, 0, 0], ["Si", "4e", 0, 0, 0.3353]], "relaxed_in": "r²SCAN0", "starting_structure": "a measured one from the Crystallography Open Database", "before_relaxation": {"space_group": "I4/mmm", "cell": {"a": 3.214, "c": 7.83}, "sites": [["W", "2a", 0, 0, 0], ["Si", "4e", 0, 0, 0.3347]]}}, "values": {"volume_Å3_per_atom": 13.19, "density_g_per_cm3": 10.07, "formation_energy_eV_per_atom": -0.388, "band_gap_eV": 0.0, "magnetic_order": "none"}, "measured": ["Measured at an unlisted temperature: a = 3.214 Å and c = 7.830 Å (Materials Research Society Symposia Proceedings 646 N4.3.1, 2001; COD 1532195). The relaxed volume is 2.1% smaller. In the measured cell, the relaxed fractional coordinates put every atom within 0.01 Å of its measured place."], "notes_on_the_results": {"notes": ["Relaxed WSi₂: space group I4/mmm, 3 atoms in the primitive cell, 13.19 Å³ per atom, 10.07 g/cm³", "Neighbours: W has 10 Si (8 at 2.59 and 2 at 2.60 Å) and 4 W at 3.19 Å. Si has 5 Si (1 at 2.56 and 4 at 2.62 Å) and 5 W (4 at 2.59 and 1 at 2.60 Å).", "Formation energy: −0.388 eV per atom, from bcc W (space group Im-3m) and Si (space group Fd-3m).", "Magnetism: no moments. No lower state with moments came from a search in r²SCAN, or from a start with high spins in r²SCAN0.", "r²SCAN had relaxed the crystal to 13.42 Å³ per atom.", "Band gap (r²SCAN0): none, so it is a metal."]}, "run_times": {"this_calculation": ["r²SCAN single point, 6 runs (3 atoms): from 7 s (200 k-points, spin-polarised) to 18 s (5,400 k-points) on 4 vCPUs (Intel Xeon), summing to 60 s.", "r²SCAN relaxation (3 atoms, 972 k-points, 5 steps): 12 s on 4 vCPUs (Intel Xeon).", "r²SCAN relaxation (3 atoms, 5,400 k-points, 5 steps): 5 s on 16 vCPUs (Intel Xeon).", "r²SCAN0 single point, 3 runs (3 atoms, 512 k-points): from 23 s to 23 min (spin-polarised) on 16 vCPUs, summing to 43 min.", "r²SCAN0 relaxation (3 atoms, 512 k-points, 5 steps): 24 min on 16 vCPUs (Intel Xeon).", "Together these used 18 vCPU-hours."]}}